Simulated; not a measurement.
{"material": "amorphous SiO₂/largely crystalline HfO₂ with an oxide layer of 75% Ag and 25% C", "family": "dipole layers between amorphous silica and largely crystalline hafnia", "design": {"dopant": "C", "codopant": "Ag", "share": 75}, "added_cations_1e14_per_cm2": {"Ag": 5.44, "C": 1.81}, "method": "Learned potentials made this structure. NEP89 quenched the two films, and PET-MAD relaxed them, and then, with every mass set to 25 u, melted the middle of the stack at 5000 K, held it at 3200 K for 4.5 ps, cooled it to 1400 K in 9 ps and then to 100 K, and relaxed it. r²SCAN at 500 eV (PAW, Γ point, dipole correction) then relaxed it for up to 12 steps, towards 0.12 eV/Å. Atoms tagged 0 stayed where the potentials put them, and those tagged 2 moved as one body. The undoped stacks' and crystalline oxides' values were calculated beforehand in the DFT code, with the same PAW files. A threshold shift is the vacuum step of a blank, which is the same stack with a layer of HfO₂, less this stack's. In trials with C alone, no chain of bonds joined the silica to the hafnia in 12 of 16 cells. The shift of such a cell is that of two separate faces with the oxide between them, and not of a bonded gate stack. About half of the carbon was free CO₂.", "check_against_measurements": "This method missed its check: for six elements, differences between mean shifts were 0.32 V off, where 0.25 was allowed and predicting no change gives 0.44. That supports a large change's direction, and not its size. The other quantities are unchecked. No measured shift was compared for Ag. No measured shift was compared for C.", "limits": "There is no silicon channel, gate metal or fixed charge, and the layer was put at the interface by hand. The potentials have no explicit long-range electrostatics. PET-MAD's energies favour large dipoles more than r²SCAN's do, so it probably exaggerates differences between layers. The slab's free faces can set its gap. The melt's height is fixed by an assumed volume for each oxide, which the added thickness mostly repeats.", "note": "This is one small glass. Its step scatters from glass to glass by 0.6 to 1.2 V, depending on the layer, so only the mean of many is a prediction. A state's shares are as the DFT code divides it among the atoms, and another division would give other shares.", "zero_of_the_shifts": "The blank only adds HfO₂ to HfO₂, which should shift nothing, yet its vacuum step lies 0.26 ± 0.05 V from that of the stack with no layer, for an unknown cause. So the zero of these shifts is unsure by about that much, and those from the blank were mostly more negative than the measured ones.", "threshold_shift_of_all_cells_V": {"mean": -0.906, "standard_error": 0.093, "cells": 125, "mean_from_the_stack_with_no_layer": -0.631}, "r2SCAN": {"vacuum_step_hafnia_less_silica_eV": -1.004, "slab_gap_eV": 3.117, "highest_filled_state_shares": {"O": 0.39, "Si": 0.01, "Hf": 0.02, "Ag": 0.58, "C": 0.0}, "lowest_empty_state_shares": {"O": 0.47, "Si": 0.05, "Hf": 0.05, "Ag": 0.43, "C": 0.01}, "threshold_shift_V": -0.263, "largest_force_left_eV_per_angstrom": 0.102, "dopants": {"Ag": {"effective_coordination_number": 2.75, "oxygen_bond_angstrom": 2.275, "share_of_its_oxygens_on_Si": 0.67, "share_of_its_oxygens_on_Hf": 0.33}, "C": {"effective_coordination_number": 2.92, "oxygen_bond_angstrom": 1.283, "share_of_its_oxygens_on_Si": 0.17, "share_of_its_oxygens_on_Hf": 0.5}}, "Si_O_Si_bridges": 46, "oxygens_on_one_Si": 5, "O_O_bonds": 0}, "structure_from_the_learned_potentials": {"cell_angstrom": [10.5, 10.5, 29.0], "elements": "O O Si O O O O O O Si Si O Si Si Si O O O Si O O O Si O O O Si Si O O Si O O O Si O Si O O Si O O O O O Si O Si O Si Si O O Si Si Si O O O O O Si O O O O Si Si O O O O Hf O O Hf Hf O O Hf O O O Hf O O O O O O O O O Hf O O O Hf Hf O O Hf O Hf O O Hf O Hf O Hf O O O Hf O Hf Hf O O O O O Hf Hf O Hf Hf Hf Hf O O O O O O Hf O O O O Hf O O Ag Ag C O O O C Ag O Ag O Ag Ag O O", "tags": "011110111000001011111011111000010110111000100010011000110110111011010101211221211111222112112222112221111222212121111222221121121111112211222222111111111111111", "positions_angstrom": [[4.499, 5.243, 8.098], [1.725, 2.293, 9.864], [6.366, 3.526, 11.729], [1.966, 1.908, 16.877], [3.11, 8.321, 11.94], [5.368, 9.921, 7.927], [6.991, 4.818, 12.649], [8.888, 0.641, 10.164], [9.59, 6.623, 11.013], [0.792, 3.009, 8.748], [7.914, 2.068, 6.474], [8.447, 5.785, 8.607], [2.76, 0.124, 5.733], [0.438, 2.083, 5.963], [8.393, 6.84, 9.863], [2.792, 8.955, 5.32], [0.164, 7.422, 13.482], [8.439, 8.472, 9.555], [9.497, 7.582, 12.426], [7.027, 6.622, 10.702], [2.019, 0.34, 11.643], [0.823, 3.657, 5.578], [3.92, 6.904, 11.881], [5.919, 1.123, 9.909], [8.302, 8.741, 16.214], [7.996, 3.112, 11.166], [1.487, 1.869, 11.418], [3.788, 9.513, 8.121], [1.086, 4.467, 8.029], [6.609, 2.054, 5.468], [2.963, 7.455, 6.151], [4.364, 6.526, 10.36], [4.731, 3.863, 5.843], [6.29, 1.916, 12.319], [4.596, 5.037, 9.693], [4.02, 1.155, 5.315], [3.318, 4.135, 11.92], [9.492, 9.116, 11.846], [5.332, 6.968, 12.717], [8.201, 5.135, 7.15], [9.337, 1.757, 5.72], [6.716, 5.608, 6.581], [10.394, 2.008, 11.747], [8.079, 3.522, 7.178], [2.84, 0.066, 7.352], [6.01, 0.874, 8.343], [5.882, 4.182, 10.242], [5.057, 2.26, 6.001], [9.622, 5.495, 6.38], [9.179, 2.188, 10.63], [5.977, 0.602, 11.448], [3.342, 8.028, 7.628], [1.396, 0.926, 5.273], [5.08, 5.308, 6.568], [3.254, 9.816, 11.281], [0.172, 3.612, 15.589], [7.493, 1.018, 7.664], [4.564, 10.5, 11.924], [4.766, 3.761, 12.485], [1.676, 6.366, 6.168], [3.32, 4.225, 10.293], [6.805, 6.41, 12.306], [9.828, 3.084, 9.44], [4.261, 6.503, 5.77], [3.424, 9.644, 9.695], [8.013, 7.203, 13.051], [0.707, 5.04, 6.517], [8.474, 9.668, 10.707], [0.707, 1.94, 7.545], [2.217, 3.008, 12.347], [5.08, 1.998, 7.614], [2.985, 5.671, 12.462], [9.062, 4.658, 22.188], [5.463, 0.027, 19.917], [7.26, 9.526, 18.52], [3.81, 2.071, 23.293], [7.31, 2.072, 23.295], [6.956, 2.52, 18.614], [5.559, 6.02, 23.668], [9.226, 9.102, 18.017], [3.646, 10.202, 18.078], [1.996, 7.397, 19.89], [7.352, 5.073, 18.032], [0.165, 0.893, 19.529], [0.306, 8.794, 21.912], [9.063, 3.216, 23.717], [3.81, 8.794, 21.909], [2.222, 4.886, 19.973], [9.197, 9.994, 20.148], [3.814, 6.072, 21.71], [0.267, 4.573, 18.443], [0.484, 7.514, 17.792], [7.304, 8.793, 21.91], [9.054, 9.906, 22.195], [7.308, 6.074, 21.71], [9.055, 0.772, 23.668], [3.735, 7.676, 17.996], [0.258, 6.25, 19.521], [5.558, 9.91, 22.198], [7.314, 3.544, 21.902], [2.059, 3.213, 23.711], [2.062, 8.775, 18.436], [1.762, 2.159, 19.464], [5.568, 3.877, 17.976], [5.657, 7.499, 19.583], [0.31, 6.074, 21.708], [5.562, 4.66, 22.187], [5.559, 0.775, 23.674], [0.307, 7.317, 23.298], [8.963, 5.005, 20.102], [3.808, 7.318, 23.298], [6.054, 8.835, 16.349], [9.054, 8.462, 23.722], [5.526, 4.938, 19.978], [8.847, 3.61, 18.499], [2.017, 10.125, 20.082], [7.296, 6.292, 19.656], [0.308, 2.071, 23.292], [2.058, 6.018, 23.664], [3.812, 3.542, 21.9], [2.058, 0.771, 23.665], [0.306, 0.823, 21.709], [9.543, 3.201, 16.69], [7.552, 0.794, 19.525], [7.305, 7.318, 23.299], [1.835, 0.23, 15.454], [2.177, 3.716, 18.146], [2.058, 9.905, 22.193], [5.32, 9.026, 18.26], [3.8, 6.261, 19.546], [4.107, 2.603, 18.559], [9.207, 2.268, 19.953], [3.789, 5.024, 17.897], [5.676, 3.609, 16.003], [3.816, 0.823, 21.711], [2.058, 8.461, 23.721], [3.572, 1.009, 19.6], [1.532, 4.358, 16.16], [7.306, 0.824, 21.712], [0.31, 3.543, 21.898], [5.555, 8.465, 23.727], [2.062, 4.657, 22.187], [9.058, 6.02, 23.666], [5.561, 3.218, 23.713], [6.216, 1.647, 15.297], [3.641, 4.068, 15.14], [7.17, 9.307, 15.842], [9.884, 4.486, 14.506], [9.008, 0.72, 18.052], [8.945, 7.415, 19.278], [1.53, 1.389, 15.796], [9.833, 4.587, 12.32], [0.563, 10.045, 17.994], [7.663, 4.169, 15.041], [7.176, 10.249, 15.031], [0.904, 9.261, 14.267], [0.322, 6.719, 15.647], [0.736, 2.119, 15.002], [7.038, 9.873, 11.447]]}, "structure_after_r2SCAN": {"cell_angstrom": [10.5, 10.5, 29.0], "elements": "O O Si O O O O O O Si Si O Si Si Si O O O Si O O O Si O O O Si Si O O Si O O O Si O Si O O Si O O O O O Si O Si O Si Si O O Si Si Si O O O O O Si O O O O Si Si O O O O Hf O O Hf Hf O O Hf O O O Hf O O O O O O O O O Hf O O O Hf Hf O O Hf O Hf O O Hf O Hf O Hf O O O Hf O Hf Hf O O O O O Hf Hf O Hf Hf Hf Hf O O O O O O Hf O O O O Hf O O Ag Ag C O O O C Ag O Ag O Ag Ag O O", "tags": "011110111000001011111011111000010110111000100010011000110110111011010101211221211111222112112222112221111222212121111222221121121111112211222222111111111111111", "positions_angstrom": [[4.499, 5.243, 8.098], [1.736, 2.281, 9.846], [6.409, 3.502, 11.697], [2.652, 1.415, 16.453], [3.153, 8.301, 11.932], [5.368, 9.921, 7.927], [7.016, 4.779, 12.625], [8.936, 0.614, 10.153], [9.602, 6.59, 10.936], [0.792, 3.009, 8.748], [7.914, 2.068, 6.474], [8.447, 5.785, 8.607], [2.76, 0.124, 5.733], [0.438, 2.083, 5.963], [8.38, 6.843, 9.84], [2.792, 8.955, 5.32], [0.272, 7.172, 13.282], [8.426, 8.472, 9.545], [9.54, 7.516, 12.363], [7.035, 6.61, 10.7], [2.054, 0.322, 11.62], [0.823, 3.657, 5.578], [3.966, 6.886, 11.876], [5.931, 1.11, 9.909], [8.944, 8.186, 15.823], [8.004, 3.056, 11.153], [1.511, 1.842, 11.4], [3.788, 9.513, 8.121], [1.086, 4.467, 8.029], [6.609, 2.054, 5.468], [2.963, 7.455, 6.151], [4.404, 6.51, 10.356], [4.731, 3.863, 5.843], [6.297, 1.902, 12.318], [4.622, 5.025, 9.685], [4.02, 1.155, 5.315], [3.33, 4.133, 11.892], [9.535, 9.061, 11.825], [5.371, 6.934, 12.719], [8.201, 5.135, 7.15], [9.337, 1.757, 5.72], [6.716, 5.608, 6.581], [10.423, 1.978, 11.737], [8.079, 3.522, 7.178], [2.84, 0.066, 7.352], [6.01, 0.874, 8.343], [5.905, 4.155, 10.216], [5.057, 2.26, 6.001], [9.622, 5.495, 6.38], [9.207, 2.162, 10.632], [6.004, 0.585, 11.443], [3.342, 8.028, 7.628], [1.396, 0.926, 5.273], [5.08, 5.308, 6.568], [3.285, 9.799, 11.278], [0.805, 3.101, 15.204], [7.493, 1.018, 7.664], [4.601, 10.466, 11.916], [4.786, 3.748, 12.446], [1.676, 6.366, 6.168], [3.337, 4.218, 10.269], [6.844, 6.371, 12.305], [9.838, 3.085, 9.449], [4.261, 6.503, 5.77], [3.432, 9.628, 9.691], [8.078, 7.145, 13.026], [0.707, 5.04, 6.517], [8.511, 9.65, 10.71], [0.707, 1.94, 7.545], [2.252, 2.991, 12.303], [5.08, 1.998, 7.614], [3.008, 5.664, 12.436], [9.7, 4.15, 21.758], [6.096, -0.486, 19.487], [7.895, 9.012, 18.096], [4.448, 1.563, 22.863], [7.948, 1.564, 22.865], [7.596, 2.007, 18.193], [6.197, 5.512, 23.238], [9.868, 8.584, 17.609], [4.281, 9.701, 17.651], [2.645, 6.889, 19.469], [7.997, 4.57, 17.609], [0.797, 0.382, 19.097], [0.944, 8.287, 21.482], [9.701, 2.708, 23.287], [4.448, 8.286, 21.479], [2.858, 4.38, 19.553], [9.84, 9.478, 19.721], [4.452, 5.564, 21.28], [0.904, 4.081, 18.033], [1.113, 7.01, 17.396], [7.942, 8.285, 21.48], [9.693, 9.399, 21.765], [7.946, 5.566, 21.28], [9.694, 0.264, 23.238], [4.372, 7.175, 17.569], [0.896, 5.747, 19.108], [6.196, 9.402, 21.768], [7.952, 3.036, 21.472], [2.697, 2.705, 23.281], [2.702, 8.271, 18.015], [2.393, 1.643, 19.024], [6.209, 3.373, 17.568], [6.298, 6.989, 19.137], [0.948, 5.566, 21.278], [6.201, 4.152, 21.756], [6.197, 0.267, 23.244], [0.945, 6.809, 22.868], [9.598, 4.494, 19.682], [4.446, 6.81, 22.868], [6.702, 8.338, 15.912], [9.692, 7.954, 23.292], [6.172, 4.433, 19.555], [9.478, 3.111, 18.09], [2.652, 9.614, 19.656], [7.936, 5.787, 19.233], [0.946, 1.563, 22.862], [2.696, 5.51, 23.234], [4.45, 3.034, 21.47], [2.696, 0.264, 23.235], [0.944, 0.315, 21.279], [10.209, 2.65, 16.316], [8.183, 0.282, 19.092], [7.943, 6.81, 22.869], [2.517, -0.253, 15.016], [2.819, 3.213, 17.729], [2.696, 9.397, 21.763], [5.956, 8.524, 17.824], [4.441, 5.759, 19.115], [4.752, 2.1, 18.161], [9.839, 1.75, 19.522], [4.426, 4.523, 17.479], [6.343, 3.121, 15.612], [4.454, 0.315, 21.281], [2.696, 7.953, 23.291], [4.203, 0.501, 19.168], [2.159, 3.852, 15.772], [7.944, 0.316, 21.282], [0.948, 3.035, 21.468], [6.193, 7.957, 23.297], [2.7, 4.149, 21.756], [9.697, 5.512, 23.236], [6.199, 2.71, 23.283], [6.957, 1.168, 15.0], [4.26, 3.571, 14.767], [7.839, 8.803, 15.46], [10.503, 4.035, 14.176], [9.64, 0.189, 17.628], [9.58, 6.907, 18.88], [2.198, 0.897, 15.381], [10.188, 4.663, 12.12], [1.208, 9.543, 17.557], [8.291, 3.752, 14.634], [7.901, 9.793, 14.708], [1.306, 8.836, 14.071], [0.826, 6.155, 15.269], [1.369, 1.616, 14.609], [7.086, 9.88, 11.462]]}, "run_times": ["melt and quench of 2 cells with the learned potential PET-MAD, 64 runs (159 atoms): 2,135 to 7,452 s each on 4 vCPUs (AMD EPYC, Intel Xeon).", "r²SCAN relaxation, 126 runs (159 atoms): 114 to 886 s each on 16 vCPUs (AMD EPYC, Intel Xeon).", "HSE06 single point, 4 runs (159 atoms): 567 to 666 s each on 16 vCPUs (AMD EPYC, Intel Xeon)."]}